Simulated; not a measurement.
{"formula": "LiHoS2", "space_group": "R-3m", "property": "phonon spectrum", "method": {"name": "harmonic phonons by finite displacements in r²SCAN", "program": "Our DFT code for the forces and phonopy 4.13 for the interpolation, with our own scripts for the force constants and sums", "known_error": "In our tests of r²SCAN on insulators without moments, the highest optical frequency at Γ, without any longitudinal shift, was typically 1.3% from the measured one (91 crystals) and the entropy at 298 K 1.2% (62), with nine in ten within about 6 and 4%, but one soft polar mode was 30% too low."}, "notes": ["The force constants are from frozen waves at 8 distinct wavevectors, on a superlattice that is at least 15 Å across.", "The LO–TO splitting is from Born charges and ε∞ found by perturbation theory in our DFT code with r²SCAN.", "The optical frequencies at Γ are without the shift of the longitudinal modes.", "The sums over the modes are given whether or not the crystal survives to each temperature, and leave out anharmonicity and thermal expansion.", "The sums also lack the part of the 4f electrons that are held in the core.", "An instability between the calculated wavevectors could be missed, as could a weak one to a uniform strain.", "The Debye temperature is that of a Debye spectrum with the same mean frequency, and can lie far from the usual one, which rests on the sound waves.", "The dispersion's lines are in the reciprocal axes of the conventional cell, and run from Γ up to the wave that doubles the primitive cell. A point with * is interpolated, which is least sure for the lowest branches, and can make a real mode imaginary. At ζ = 0 the longitudinal modes have their shift for that direction.", "Wavevectors q are in the reciprocal axes of the conventional cell.", "Our tests of these vibrations against measurement had no crystal with a partly filled 4f shell in the core.", "The remaining notes are on the crystal's structure and ground state.", "Ho is calculated as trivalent, with its 4f electrons held in the core, so their moment and levels are left out. Its PAW file is pslibrary's, regenerated with an added f projector that was set by agreement with VASP.", "The gap in r²SCAN is usually too narrow, but the 4f levels that are left out, above all Pr's and Tb's, can really lie inside a wide gap, and make the real one narrower still."], "caution": "The crystal's structure or ground state is in some doubt; see the notes after the results.", "structure": {"cell": {"a": 3.883, "c": 18.489}, "sites": [["Li", "3a", 0, 0, 0], ["Ho", "3b", 0, 0, 0.5], ["S", "6c", 0, 0, 0.2495]], "relaxed_in": "r²SCAN", "starting_structure": "a calculated one from the Materials Project"}, "values": {"has_imaginary_modes": false, "highest_frequency_cm-1": 363, "optical_frequencies_at_gamma_cm-1": [141, 141, 184, 184, 194, 222, 222, 290, 291], "highest_longitudinal_frequency_at_gamma_cm-1": 362, "frequencies_at_zone_boundary_cm-1": {"q = (0, 0, 3/2)": [37, 37, 74, 140, 140, 184, 184, 222, 222, 252, 308, 363], "q = (0, 1/2, 1)": [64, 86, 124, 153, 194, 205, 212, 217, 218, 254, 286, 296], "q = (1/2, 0, 1/2)": [77, 85, 144, 154, 188, 205, 217, 225, 238, 254, 260, 293]}, "dispersion_cm-1": {"(ζ, 0, 0)": {"ζ = 0": [0, 0, 0, 141, 141, 184, 194, 222, 222, 290, 291, 342], "ζ = 3/8*": [71, 80, 128, 152, 189, 202, 215, 226, 230, 250, 266, 311], "ζ = 3/4": [61, 68, 103, 146, 170, 199, 200, 221, 227, 248, 290, 303], "ζ = 9/8*": [43, 59, 68, 139, 154, 188, 197, 220, 222, 254, 304, 341], "ζ = 3/2": [64, 86, 124, 153, 194, 205, 212, 217, 218, 254, 286, 296]}, "(ζ, ζ, 0)": {"ζ = 0": [0, 0, 0, 141, 141, 184, 194, 222, 222, 290, 291, 342], "ζ = 1/6*": [58, 77, 109, 153, 176, 205, 208, 227, 229, 252, 272, 320], "ζ = 1/4": [72, 102, 124, 165, 195, 200, 217, 232, 241, 249, 259, 296], "ζ = 1/3*": [70, 119, 119, 188, 191, 198, 221, 236, 240, 256, 257, 284], "ζ = 1/2": [64, 86, 124, 153, 194, 205, 212, 217, 218, 254, 286, 296]}, "(0, 0, ζ)": {"ζ = 0": [0, 0, 0, 141, 141, 184, 184, 222, 222, 282, 290, 362], "ζ = 3/8*": [13, 13, 28, 140, 140, 184, 184, 222, 222, 273, 297, 362], "ζ = 3/4*": [25, 25, 52, 140, 140, 184, 184, 223, 223, 262, 304, 363], "ζ = 9/8*": [34, 34, 68, 140, 140, 184, 184, 223, 223, 255, 307, 363], "ζ = 3/2": [37, 37, 74, 140, 140, 184, 184, 222, 222, 252, 308, 363]}}, "density_of_states": {"bin_width_cm-1": 20, "percent_of_modes": [0, 1, 3, 9, 5, 4, 4, 7, 4, 9, 14, 15, 9, 6, 6, 3, 1, 0, 0]}, "mean_frequency_cm-1": 191, "mean_frequency_by_element_cm-1": {"Li": 194, "Ho": 109, "S": 231}, "debye_temperature_of_the_mean_frequency_K": 366, "widest_gap_cm-1": 0, "zero_point_energy_meV_per_atom": 35.5, "vibrational_free_energy_meV_per_atom": {"50 K": 35, "100 K": 32, "200 K": 16, "298 K": -11, "600 K": -136, "1000 K": -360}, "vibrational_entropy_J_per_K_mol_atoms": {"50 K": 2.8, "100 K": 9.3, "200 K": 21.7, "298 K": 30.5, "600 K": 47.2, "1000 K": 59.8}, "isochoric_heat_capacity_J_per_K_mol_atoms": {"50 K": 5.5, "100 K": 13.9, "200 K": 21.0, "298 K": 23.0, "600 K": 24.5, "1000 K": 24.8}, "isochoric_specific_heat_at_298_K_J_per_g_K": 0.391, "mean_on_site_force_constant_N_per_m": {"Li": 16, "Ho": 152, "S": 106}, "rms_displacement_along_one_axis_at_298_K_Å": {"Li": 0.19, "Ho": 0.087, "S": 0.089}, "rms_displacement_along_one_axis_at_0_K_Å": {"Li": 0.116, "Ho": 0.035, "S": 0.051}, "rms_displacement_by_axis_at_298_K_Å": {"Li": {"c": 0.168, "perpendicular to c": 0.201}, "Ho": {"c": 0.102, "perpendicular to c": 0.078}, "S": {"c": 0.091, "perpendicular to c": 0.088}}}, "ground_state": {"method": "r²SCAN", "program": "our DFT code", "energy_above_hull_meV_per_atom": 0, "magnetic_order_without_4f_moments": "none"}, "notes_on_the_results": {"notes": ["The zone's boundary is listed only where a wave doubles the cell. The softest mode there has 78% of its kinetic energy on Ho and 22% on S, and moves the atoms mostly perpendicular to c. Ho moves furthest.", "The spectrum has no gap wider than 6 cm⁻¹.", "The remaining notes are on the crystal's structure and ground state.", "Only estimates put some other structures of this formula higher, so one may still be lower. They rest partly on a stored DFT result in VASP's r²SCAN+rVV10, shifted by a fit to the scale of our DFT code's r²SCAN, and partly on a structure that a learned potential relaxed, and DFT didn't."]}, "run_times": {"this_property": ["Our DFT code, r²SCAN single point, 19 runs: from 6 s (4 atoms, 256 k-points) to 18 s (8 atoms, 128 k-points) on 4 vCPUs (AMD EPYC), summing to 4.4 min.", "Our DFT code, r²SCAN single point, 15 runs (16 atoms, 64 k-points): 10 to 14 s each on 16 vCPUs (AMD EPYC), summing to 2.8 min.", "Our DFT code, r²SCAN DFPT permittivity and Born charges with their ground state (4 atoms, 108 k-points, 864-point k-mesh for the field's response in a reduced basis, 1,176-point k-mesh for the sum of the electric susceptibility): 88 s on 4 vCPUs (AMD EPYC).", "phonopy, phonon spectrum and thermal properties from given force constants (4 atoms): 2 s on 4 vCPUs (Intel Xeon).", "phonopy, phonon density of states from given force constants (4 atoms): 2 s on 4 vCPUs (Intel Xeon).", "phonopy, phonon dispersion from given force constants (4 atoms): 2 s on 4 vCPUs (Intel Xeon).", "Together these used 69 vCPU-minutes."]}}